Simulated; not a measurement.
{"formula": "RbCu2VS4", "space_group": "Ama2", "property": "the gap in a hybrid whose exact exchange follows the crystal's screening at every distance", "method": {"name": "a range-separated dielectric-dependent hybrid, starting from the crystal as relaxed in r²SCAN", "program": "dft", "run_in": "DD-RSH-CAM with spin–orbit coupling", "in_general": "DD-RSH-CAM (Chen et al., 2018, Phys. Rev. Materials 2, 073803) has full exact exchange at short range, and at long range a share 1/ε∞, by r²SCAN. Elements beyond Ni bring spin–orbit coupling, except beside some lanthanides. Zero-point motion is omitted. On 37 semiconductors without O or Cu, at measured cells, its mean error was 0.16 eV, and plain HSE06's 0.22. Many oxides' gaps are 0.5 to 1 eV too wide. The DFT code gives the permittivity, the screening and the levels. Our own scripts fit the range, and find the band edges, taking levels between the k-mesh's points from a like hybrid of shorter range.", "caveats": ["Where a band edge is made of d levels whose shell isn't full, DD-RSH-CAM's gap can be far too wide: by 1 to 3 eV in the monoxides from MnO to NiO (Liu et al., 2020, J. Phys.: Condens. Matter 32, 015502). In our tests it is 0.7 eV too wide in TiO₂, whose shell is empty, and in LiCoO₂, whose cobalt has no moment, it is 6.5 eV where HSE06 gives 4.2. In our tests DD-RSH-CAM gives Cu₂O its measured gap, but makes those of CuCl, CuBr and CuI 0.5 to 0.8 eV too wide."]}, "notes": ["The DFT code calculated the crystal as relaxed in r²SCAN, with no atom moved, and made its orbitals self-consistent in the dielectric-dependent hybrid DD-RSH-CAM. Here its share of exact exchange falls from 100% at short range to 18.5% at long range, and the rest is PBE's. The share is half way down when two electrons are 0.38 Å apart.", "Where a band edge is made of d levels whose shell isn't full, DD-RSH-CAM's gap can be far too wide: by 1 to 3 eV in the monoxides from MnO to NiO (Liu et al., 2020, J. Phys.: Condens. Matter 32, 015502). In our tests it is 0.7 eV too wide in TiO₂, whose shell is empty, and in LiCoO₂, whose cobalt has no moment, it is 6.5 eV where HSE06 gives 4.2. In our tests DD-RSH-CAM gives Cu₂O its measured gap, but makes those of CuCl, CuBr and CuI 0.5 to 0.8 eV too wide."], "values": {"band_gap_by_DD-RSH-CAM_in_eV": 3.06, "excess_of_the_least_direct_gap_over_the_band_gap_by_DD-RSH-CAM_in_eV": 0.06, "electronic_permittivity_by_r²SCAN": 5.4, "inverse_range_of_the_screening_in_Å⁻¹": 1.24}, "structure": {"cell": {"a": 7.404, "b": 18.397, "c": 5.391}, "sites": [["Rb", "4b", 0.25, 0.1826, 0], ["Cu", "4a", 0, 0, 0.2629], ["Cu", "4b", 0.25, 0.396, 0.2464], ["V", "4b", 0.25, 0.3934, 0.7468], ["S", "4b", 0.25, 0.2991, 0.5096], ["S", "4b", 0.25, 0.4927, 0.5137], ["S", "8c", 0.0095, 0.3942, 0.9814]], "relaxed_in": "r²SCAN", "starting_structure": "a measured one from the Crystallography Open Database"}, "notes_on_the_results": {"notes": ["The share at long range is the inverse of the electronic permittivity, which by perturbation theory in r²SCAN is 5.40, the mean of the principal values 4.73, 5.18 and 6.30.", "The inverse range, μ = 1.24 Å⁻¹, is fitted to the screening, as calculated at 1536 wavevectors in the random-phase approximation on r²SCAN's bands.", "Band gap in DD-RSH-CAM, with spin–orbit coupling: 3.06 eV, indirect, from the zone-boundary point k = (0, 0.5, 0.5) to a point near k = (0.33, 0, 0). The least direct gap is 3.12 eV, at the zone-boundary point k = (0, 0.5, 0.5). Without the coupling the band gap is 3.07 eV. The change that the coupling makes was found on a coarser k-mesh. Here k is in the reciprocal axes of the conventional cell."]}, "run_times": {"this_calculation": ["r²SCAN DFPT permittivity and Born charges with their ground state (16 atoms, 72 k-points, further k-points of its own for the field's response): 27 s on 16 vCPUs (AMD EPYC).", "RPA@r²SCAN dielectric matrix at one q-point with its ground state (16 atoms, 4 k-points, 1,532 empty bands, 150 eV screening cutoff): 48 s on 16 vCPUs (AMD EPYC).", "DD-RSH-CAM single point, 2 runs (16 atoms): 50 s (15 k-points) and 3.6 min (48 k-points) on 16 vCPUs.", "DD-RSH-CAM's screened stand-in single point with band energies, 2 runs (16 atoms): 86 s (15 k-points, bands at 6 k-points) and 5.9 min (48 k-points, bands at 1 k-point) on 16 vCPUs.", "r²SCAN+SOC single point with band energies (16 atoms, 24 k-points, with a search for the band edges over many further k-points): 32 s on 16 vCPUs (Intel Xeon).", "DD-RSH-CAM+SOC single point (16 atoms, 15 k-points): 6.2 min on 16 vCPUs (Intel Xeon).", "DD-RSH-CAM's screened stand-in+SOC single point with band energies, 2 runs (16 atoms, 15 k-points): 6.4 min (bands at 2 k-points) and 6.7 min (bands at 1 k-point) on 32 vCPUs (Intel Xeon).", "Together these used 12 vCPU-hours."]}}